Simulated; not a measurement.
{"formula": "TbDyAg2Te4", "space_group": "Cmm2", "property": "refractive index and optical absorption", "method": {"name": "r²SCAN+rVV10 by independent particles, moved to HSE06's gap, without excitons, local fields, phonons or spin–orbit coupling", "program": "our DFT code", "known_error": "We have no test with 4f electrons held in the core, and in our tests on 54 other crystals with direct gaps over 1.2 eV, it missed the refractive index measured below the gap by 3% on average."}, "notes": ["If p, d or f levels of Te form a band edge, spin–orbit coupling mixes them, which can brighten a weak or forbidden transition, though not one that parity forbids, and can shrink the spread between polarisations. The 4f electrons of Tb and Dy are held in the core, so every transition from or to them is missing, and the real crystal can absorb light below these onsets.", "The onsets share the error of HSE06's gap. In our tests on 80 compounds of Cu or Ag, HSE06 missed the measured gap by 0.35 eV on average, and was usually too narrow.", "Coordinates of k are in the reciprocal axes of the conventional cell.", "The remaining notes are on the crystal's structure and ground state.", "Tb and Dy are calculated as trivalent, with their 4f electrons held in the core, so those moments and levels are left out. Their PAW files are pslibrary's, regenerated with an added f projector that was set by agreement with VASP.", "r²SCAN+rVV10 puts Cu's and Ag's filled d levels too high, so such a compound's gap is typically 0.6 to 1.1 eV too narrow, and can close.", "The ground state's values with spin–orbit coupling are our DFT code's without it, plus the changes that VASP finds in r²SCAN, since our DFT code can't add it with our PAW files that hold 4f electrons in the core."], "caution": "Some of these results are doubtful; see the notes after them.", "structure": {"cell": {"a": 10.04, "b": 10.037, "c": 4.631}, "sites": [["Ag", "4c", 0.25, 0.25, 0], ["Tb", "2a", 0, 0, 0.194], ["Dy", "2b", 0, 0.5, 0.8043], ["Te", "4d", 0.2038, 0, 0.7086], ["Te", "4e", 0, 0.2976, 0.2897]], "relaxed_in": "r²SCAN+rVV10", "starting_structure": "a calculated one from the Open Quantum Materials Database"}, "values": {"refractive_index_at_long_wavelengths": 3.09, "electronic_permittivity": 9.53, "refractive_index_at_589_nm": 3.77, "refractive_index_at_589_nm_by_polarisation": {"along a": 3.8, "along b": 3.8, "along c": 3.71}, "birefringence_at_long_wavelengths": 0.087, "birefringence_at_589_nm": 0.094, "abbe_number": null, "onset_of_direct_absorption_at_1_per_μm_eV": 1.9, "onset_above_band_gap_eV": 0.48, "onset_of_direct_absorption_at_10_per_μm_eV": 2.53, "direct_absorption_at_589_nm_per_μm": 2.9, "efficiency_of_an_ideal_solar_cell_0.5_μm_thick_by_direct_absorption_percent": 19.7}, "ground_state": {"method": "r²SCAN+rVV10", "program": "our DFT code", "energy_above_hull_meV_per_atom": 0, "magnetic_order_without_4f_moments": "none"}, "notes_on_the_results": {"notes": ["Every transition is moved up by 0.38 eV, which makes the least direct gap 1.47 eV, as in HSE06. The band gap in HSE06 is 1.42 eV, and without phonons nothing is absorbed between the two.", "The transition across r²SCAN+rVV10's least direct gap, at a point near k = (0, 0, 0.04), is forbidden or nearly so: its Kane energy 2|p|²/m is under 0.01 eV. The first transition at that point whose mean Kane energy is 1 eV or more lies 0.50 eV higher.", "Direct absorption that is under 1 per μm, but can still matter in a thick piece, begins at the least direct gap of 1.47 eV.", "Some polarisation reaches 1 per μm at 1.79 eV, and at 2.08 eV all of them do, a spread of 0.29 eV. By axis, it is first reached at 2.05 eV along a, 2.08 eV along b and 1.79 eV along c.", "Up to 8 eV, the mean ε₂, smoothed by 0.1 eV, has peaks of 14 at 2.8 eV and 13 at 3.5 eV.", "Light of 589 nm lies above the direct gap, so the index there is the real part of a complex one, which we haven't tested and which can change fast with the wavelength. The mean index rises by 1.5447 from 656 to 486 nm, for an Abbe number of 1.8, which doesn't count, since the crystal absorbs at or near those wavelengths.", "Sunlight (AM1.5G) offers 32.0 mA/cm² above the band gap of 1.42 eV, of which a film 500 nm thick on a mirror, with no reflection at its front, absorbs 19.3. With only the radiative loss of a perfect absorber with that gap, a film's efficiency would be 19.7%.", "Spin–orbit coupling, which is left out, narrows the least direct gap by an estimated 0.08 eV, and may move the onsets by as much."]}, "run_times": {"this_property": ["Our DFT code, HSE06 single point with band energies (8 atoms, 64 k-points, bands at 2 k-points): 90 s on 16 vCPUs (AMD EPYC).", "Our DFT code, r²SCAN+rVV10 single point with independent-particle optics (8 atoms, 64 k-points, 114 bands, k·p interpolation between the k-points): 1.9 min on 4 vCPUs (Intel Xeon).", "Our DFT code, r²SCAN+rVV10 single point with independent-particle optics (8 atoms, 64 k-points, 1 k-point for the optics, 24 empty bands): 67 s on 4 vCPUs (Intel Xeon).", "Together these used 36 vCPU-minutes."]}}